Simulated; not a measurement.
{"formula": "Tl2Cr3Se6", "space_group": "C2/m", "property": "Bader charges", "method": {"name": "r²SCAN, with Bader's analysis of the density", "program": "our DFT code", "known_error": "In our tests on over 100 crystals, our DFT code's and VASP's mean charges of an element differed by 0.01 e in the median, and by about 0.3 e at most, in perchlorates, where our DFT code's match a calculation with all the electrons."}, "notes": ["A Bader charge is not an oxidation state: in a salt it's usually smaller, and in an alloy it also counts how the atoms share the space.", "Our own script averages the atoms' charges, and gives any maximum of the density on a bond between two like atoms of a non-metal or metalloid to those atoms.", "Electrons between the atoms, as in an electride, count as an atom's unless the density has a maximum there.", "The values leave out spin–orbit coupling.", "The remaining notes are on the crystal's structure and ground state.", "Without a U, r²SCAN can turn an insulating sulfide or selenide with moments into a metal, as r²SCAN did GaV₄S₈ in our tests, though most such metals had no gap in HSE06 either.", "r²SCAN can give a metal moments that are too large, or that the real one lacks, and can choose the wrong order."], "values": {"mean_charges_e": {"Tl": 0.61, "Cr": 1.25, "Se": -0.83}, "mean_basin_volumes_Å3": {"Tl": 29.4, "Cr": 10.8, "Se": 28.8}}, "structure": {"cell": {"a": 6.436, "b": 11.183, "c": 7.779, "beta": 106.44}, "sites": [["Tl", "4g", 0, 0.1645, 0], ["Cr", "2c", 0, 0, 0.5], ["Cr", "4h", 0, 0.3296, 0.5], ["Se", "4i", 0.2724, 0, 0.3192], ["Se", "8j", 0.2296, 0.1663, 0.6837]], "relaxed_in": "r²SCAN", "starting_structure": "a calculated one, made by putting other elements into a structure from the Materials Project or the Crystallography Open Database and relaxing it with the learned potential PET-OMat"}, "ground_state": {"method": "r²SCAN", "program": "our DFT code", "energy_above_hull_meV_per_atom": 1, "magnetic_order": "ferromagnetic"}, "run_times": {"this_property": ["Our DFT code, r²SCAN single point with Bader charges (11 atoms, 8×8×8 k-mesh, spin-polarised): 62 s on 16 vCPUs (AMD EPYC)."]}}